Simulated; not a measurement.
{"formula": "NiCoO3", "space_group": "P-1", "property": "effective masses", "method": {"name": "r²SCAN+U without spin–orbit coupling or phonons, as the bare bands' conductivity masses, averaged over each edge's carriers at 300 K", "program": "The DFT code and BoltzTraP2 26.3.1"}, "notes": ["A carrier's mass is the harmonic mean over directions.", "The distance to the next band is the least at one k-point, among the states within 0.1 eV of the edge.", "The moments are held in their order, which a real crystal may have lost at 300 K. Another order, even of nearly the same energy, can halve or double a heavy mass.", "These masses can depend strongly on the U, and with the same U two codes differed by a quarter in one of our tests. Real carriers in such a crystal may hop as small polarons, which are left out.", "The remaining notes are on the crystal's structure and ground state.", "In our tests on oxides, the gap in r²SCAN with a U missed measured ones by 0.5 eV on average, and was about as often too wide as too narrow.", "r²SCAN+U can choose the wrong magnetic order, or give one to a crystal that really has none.", "With a U, an order of the d orbitals can distort a crystal far more than it really does."], "caution": "Some of these results are doubtful; see the notes after them.", "structure": {"cell": {"a": 4.832, "b": 4.834, "c": 5.256, "alpha": 116.68, "beta": 90.55, "gamma": 119.34}, "sites": [["Ni", "2i", 0.1451, 0.2887, 0.4329], ["Co", "2i", 0.3362, 0.6853, 0.0255], ["O", "2i", 0.0633, 0.7866, 0.231], ["O", "2i", 0.2759, 0.8204, 0.7637], ["O", "2i", 0.4497, 0.5079, 0.2329]], "relaxed_in": "r²SCAN+U (U = 2.4 eV on Ni and 2.3 eV on Co)", "starting_structure": "a calculated one from the Materials Project"}, "values": {"electron_mass_mₑ": 4.8, "electron_masses_by_direction_mₑ": {"at 7° from b": 2.8, "at 17° from [10−1]": 5.5, "at 9° from [111]": 12}, "electron_density_of_states_mass_mₑ": 8.7, "effective_density_of_conduction_states_at_300_K_per_cm3": 6.4e+20, "distance_to_the_next_conduction_band_of_its_spin_eV": 0.05, "hole_mass_mₑ": 3.0, "hole_masses_by_direction_mₑ": {"at 13° from [01−1]": 2.3, "at 12° from [011]": 2.8, "at 12° from the normal to the bc plane": 4.9}, "hole_density_of_states_mass_mₑ": 7.0, "effective_density_of_valence_states_at_300_K_per_cm3": 4.7e+20, "distance_to_the_next_valence_band_of_its_spin_eV": 0.12}, "ground_state": {"method": "r²SCAN+U", "program": "dft", "energy_above_hull_meV_per_atom": 65, "magnetic_order": "antiferromagnetic"}, "notes_on_the_results": {"notes": ["The gap of these bands, 1.00 eV, is well under HSE06's, 1.95, but HSE06 can overstate the gaps of such compounds, so either may be the nearer.", "The magnetic cell is twice as large as the crystal's primitive cell. That folds the bands, so the next band can be the same one, brought from another wavevector.", "The remaining notes are on the crystal's structure and ground state.", "The crystal's relaxation began in space group R-3 with 10 atoms in the primitive cell, and didn't keep that symmetry.", "Against the structure on which the magnetic orders were first compared, the lowest one's relaxation strains the crystal by up to 1.5% and shifts atoms by up to 0.04 Å."], "on_the_method": {"known_error": "We have no test on magnets or on bands as narrow as its electrons' and holes', whose masses depend strongly on the functional and the U, and whose real carriers often hop as small polarons."}}, "run_times": {"this_property": ["r²SCAN+U single point with band energies, 6 runs (20 atoms, 256 k-points, spin-polarised): from 21 s (bands at 2 k-points) to 68 s (bands at 320 k-points) on 16 vCPUs (AMD EPYC), summing to 4.6 min.", "BoltzTraP2, band interpolation and Boltzmann transport (20 atoms, 10 bands, 679 irreducible k-points): 26 s on 4 vCPUs (Intel Xeon).", "Together these used 76 vCPU-minutes."]}}